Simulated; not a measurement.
{"formula": "Cd4ZnTe5", "space_group": "R3m", "property": "point defect", "of": {"defect": "interstitial H"}, "method": {"name": "r²SCAN+rVV10 supercell at one k-point, searched from several starting structures in PBEsol, corrected for its size, and set against HSE06's band edges", "program": "VASP 6.6.1, with our DFT code for the band edges and the permittivity, and pydefect 0.10.1 for the correction", "known_error": "Hydrogen's levels were 0.07 eV from measured ones on average in eight semiconductors; formation energies were 0.5 eV off for Schottky and Frenkel pairs, nearly all in halides, and a like calculation of neutral oxygen vacancies was 0.8 eV off."}, "notes": ["Charges from +1 to −1 were calculated, in a supercell of 70 atoms whose images lie 12.0 Å apart. There, at one mean-value k-point, away from Γ, VASP relaxed eleven defect structures with PBEsol, and then, with r²SCAN+rVV10, the best at each charge that the defect held. A relaxation stops, often at its first step in the second functional, once it is predicted to gain under 4 meV more in the first or 8 meV in the second, and that gain is counted. One that runs out of steps may have up to 50 meV left. The size correction (after Kumagai and Oba) uses a static permittivity of 10.5 to 10.7 by axis.", "H₂ is taken as no richer than at 1000 K and 1 bar, and all else is at 0 K.", "Only its likeliest places were calculated, so a lower one may have been missed. Only the nearest neighbours are listed, so longer bonds may be left out.", "The remaining notes are on the crystal's structure and ground state.", "Without spin–orbit coupling, a narrow gap in r²SCAN+rVV10 of a compound of Sb, Te, Hg or Tl can be too wide as well as too narrow.", "With spin–orbit coupling a gap in r²SCAN+rVV10 is usually too narrow, so it needn't be nearer the real one than the gap without."], "values": {"host_band_gap_eV": 1.57, "stable_charges": [1, -1], "transition_levels": [{"charges": "+1/-1", "above_valence_band_eV": 0.89, "below_conduction_band_eV": 0.68}], "formation_energy_with_fermi_level_at_valence_band_top_eV": {"+1": 1.14, "0": 2.41, "-1": 2.93}, "formation_energy_with_fermi_level_in_mid_gap_eV": 1.93, "growth_for_these_energies": {"favours_the_defect": "most", "chemical_potentials_from_elements_at_0_K_eV": {"H": -0.71}, "in_equilibrium_with": ["H₂ gas at 1000 K and 1 bar"]}, "capture_of_a_carrier": {"charge_before": 0, "captures": "electron", "zero_phonon_line_eV": 1.05, "relaxation_energy_eV": 0.59, "mean_phonon_energy_meV": 17, "huang_rhys_factor": 35.5, "classical_barrier_to_nonradiative_capture_eV": 0.09, "emission_peak_if_radiative_eV": 0.46, "emission_width_at_300_K_eV": 0.42}}, "structure": {"cell": {"a": 4.543, "c": 55.94}, "sites": [["Cd", "3a", 0, 0, 0], ["Cd", "3a", 0, 0, 0.1969], ["Cd", "3a", 0, 0, 0.4015], ["Cd", "3a", 0, 0, 0.5985], ["Zn", "3a", 0, 0, 0.7997], ["Te", "3a", 0, 0, 0.1465], ["Te", "3a", 0, 0, 0.3512], ["Te", "3a", 0, 0, 0.5482], ["Te", "3a", 0, 0, 0.7526], ["Te", "3a", 0, 0, 0.9497]], "relaxed_in": "r²SCAN+rVV10", "starting_structure": "a calculated one from the Alexandria database"}, "ground_state": {"method": "r²SCAN+rVV10", "program": "our DFT code", "energy_above_hull_meV_per_atom": 14, "magnetic_order": "none"}, "notes_on_the_results": {"notes": ["Aligned by the mean electrostatic potential, HSE06's valence-band top lies 0.23 eV below r²SCAN+rVV10's, and its conduction-band bottom 0.21 eV above r²SCAN+rVV10's, whose gap is 1.14 eV with the supercell's settings. These values leave out spin–orbit coupling, which narrows the ground state's gap by 0.26 eV. Unless it is said below, a deep level stays put while those edges move, so its depth changes by that edge's shift.", "The level (+1/−1) takes more than one electron at once (negative U), and there the charge 0 lies 0.37 eV higher.", "At a charge of +1, it has 1 Te at 1.68 Å, and one Cd atom has moved 0.7 Å away from it. At a charge of −1, it has 1 Zn at 1.61 Å, and one Zn atom has moved 0.8 Å towards it.", "At a charge of 0 the defect can capture an electron from the conduction-band bottom, which frees 1.05 eV. The atoms then move, by 7.0 amu^½ Å in mass-weighted distance, and give 0.59 eV to phonons, so the emission peaks at 0.46 eV. Of that relaxation, 0.09 eV is the correction for the cell's size, mostly for the ions' polarisation beyond it. The motion and its forces are only those within the cell. By the forces that set off that motion, the phonons' mean energy is 17 meV, and so the Huang–Rhys factor is 36. That makes the band 0.23 eV wide at half its height in the cold, and 0.42 eV at 300 K. The two states' parabolas cross 0.09 eV up, which is the classical barrier to capture without light. Any error in HSE06's gap passes into these energies. This capture is at the level (0/−1), 0.52 eV above the valence-band top and 1.05 eV below the conduction-band bottom. That isn't among the levels above, since the state at a charge of 0 misses being stable by 0.37 eV where it comes nearest. In that state, with one unpaired electron and 76% of the atoms' spin on one H and three Te, it has 1 Zn at 1.61 Å. Stiff modes rule the phonons' mean energy, so the Huang–Rhys factor is a lower bound. In our tests in GaN, this method's emission peaks were 0.15 to 0.9 eV too low."]}, "run_times": {"this_property": ["Our DFT code, r²SCAN single point, 2 runs (10 atoms): 5 s (25 k-points) and 25 s (128 k-points) on 4 vCPUs.", "Our DFT code, r²SCAN single point with band energies (10 atoms, 25 k-points, bands at 35 k-points): 5 s on 16 vCPUs (AMD EPYC).", "Our DFT code, r²SCAN single point with band energies, 2 runs (10 atoms): 9 s (64 k-points, bands at 4 k-points) and 12 s (25 k-points, bands at 7 k-points) on 4 vCPUs (Intel Xeon 6975P-C).", "Our DFT code, HSE06 single point with band energies (10 atoms, 49 k-points, bands at 1 k-point): 85 s on 16 vCPUs (AMD EPYC).", "Our DFT code, r²SCAN DFPT Γ-point phonons, permittivity and Born charges with their ground state (10 atoms, 100 k-points, 200-point k-mesh for the density and further k-points of its own for the field's response): 9 s on one H100 GPU.", "pydefect, finite-size charge corrections, 17 runs: 2 to 4 s each on 4 vCPUs (AMD EPYC), summing to 48 s.", "Its runs, timed or not, include those on the perfect crystal, and any on an element, but not those behind its hull of competing phases."]}}